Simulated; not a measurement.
{"formula": "TiNbZnIn", "space_group": "Pmmm", "property": "electric field gradients and quadrupole couplings", "method": {"name": "r²SCAN", "program": "dft", "known_error": "In our tests on 74 crystals, 83 quadrupole couplings of various elements lay typically 10% from the measured ones, and within 25% four times in five, though small ones can be far off."}, "notes": ["The gradients are for atoms at rest. Vzz is the tensor's principal value of largest size. A coupling is the size of eQVzz/h, for the isotope's tabulated quadrupole moment Q (Stone, IAEA, INDC(NDS)-0833, 2021).", "Spin–orbit coupling is left out, which can move the gradients at and beside In. In our tests it moved some heavy elements' by next to nothing, and Bi's in Bi₂Se₃ by over half."], "caution": "Some of these results are doubtful; see the notes after them.", "structure": {"cell": {"a": 3.98, "b": 4.015, "c": 4.324}, "sites": [["Ti", "1a", 0, 0, 0], ["Nb", "1f", 0.5, 0.5, 0], ["Zn", "1g", 0, 0.5, 0.5], ["In", "1d", 0.5, 0, 0.5]], "relaxed_in": "r²SCAN", "starting_structure": "a calculated one from the Alexandria database"}, "values": {"sites": {"Ti": {"Vzz_1e21_V_per_m2": 3.53, "asymmetry": 0.13, "isotope": "49Ti", "quadrupole_coupling_size_MHz": 21.1, "highest_NQR_line_MHz": 4.51}, "Nb": {"Vzz_1e21_V_per_m2": 3.75, "asymmetry": 0.55, "isotope": "93Nb", "quadrupole_coupling_size_MHz": 29.0, "highest_NQR_line_MHz": 4.72}, "Zn": {"Vzz_1e21_V_per_m2": -6.27, "asymmetry": 0.21, "isotope": "67Zn", "quadrupole_coupling_size_MHz": 18.5, "highest_NQR_line_MHz": 5.5}, "In": {"Vzz_1e21_V_per_m2": -14.3, "asymmetry": 0.24, "Vzz_axis": "along c", "isotope": "115In", "quadrupole_coupling_size_MHz": 267, "highest_NQR_line_MHz": 44.3}}}, "ground_state": {"method": "r²SCAN", "program": "dft", "energy_above_hull_meV_per_atom": 39, "magnetic_order": "none"}, "notes_on_the_results": {"notes": ["By Löwdin's projections, In's p orbital along the axis of Vzz holds 1.01 electrons, and the two across it 0.93 each on average. These counts move charge from anions to cations, so they compare only between sites with like neighbours, and to about 0.03 electron. In our tests an imbalance of under 0.2 electron followed the gradient poorly.", "At Ti, Nb and Zn, a coarser mesh of k-points may change the gradient by up to a quarter, or by 0.04 × 10²¹ V/m² where it is small."]}, "run_times": {"this_property": ["r²SCAN single point with electric field gradients, 2 runs (4 atoms): 13 s (5,760 k-points) and 24 s (14,440 k-points) on 16 vCPUs (AMD EPYC).", "r²SCAN single point (4 atoms, 2,904 k-points): 37 s on 4 vCPUs (AMD EPYC).", "Together these used 12 vCPU-minutes."]}}